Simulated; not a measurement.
{"formula": "BaPr2CuO5", "space_group": "P4/mbm", "property": "shifts of the vibrations at Γ with pressure", "method": {"name": "harmonic modes at Γ, from force constants by displacements in r²SCAN, in cells with 2% less and more volume, with the shape and atoms relaxed, in the same magnetic order", "program": "Our DFT code, with our own scripts for the modes and their slopes", "known_error": "We haven't tested a magnet's slopes against measurement, but in 14 insulators without moments, half of 62 measured slopes, all under 10 cm⁻¹ per GPa, were met within 0.4."}, "notes": ["A Grüneisen parameter is −d ln ν/d ln V, and a slope is that times the frequency over the bulk modulus, both at zero pressure and 0 K.", "In our tests, two codes' Grüneisen parameters differed by up to 0.15 for lines above 170 cm⁻¹, and mostly by up to 0.4 for those from 90 to 150, and none under 90 was compared. For a line near 90 cm⁻¹ that pressure softens fast, they were −5.9 and −4.4.", "Polar modes are taken at their transverse frequencies.", "Our tests of these vibrations against measurement had no crystal with a partly filled 4f shell in the core.", "The remaining notes are on the crystal's structure and ground state.", "Pr is calculated as trivalent, with its 4f electrons held in the core, so their moment and levels are left out. Its PAW file is pslibrary's, regenerated with an added f projector that was set by agreement with VASP.", "Pr's filled 4f level can really lie above the anions' bands, and narrow the gap greatly.", "r²SCAN can choose the wrong magnetic order, or give one to a crystal that really has none."], "caution": "The crystal's structure or ground state is in some doubt; see the notes after the results.", "structure": {"cell": {"a": 6.778, "c": 5.845}, "sites": [["Ba", "2a", 0, 0, 0], ["Pr", "4h", 0.1723, 0.6723, 0.5], ["Cu", "2d", 0, 0.5, 0], ["O", "2b", 0, 0, 0.5], ["O", "8k", 0.3616, 0.8616, 0.2396]], "relaxed_in": "r²SCAN", "starting_structure": "a calculated one from the Materials Project"}, "values": {"highest_mode_slope_cm-1_per_GPa": 6.0, "highest_mode_gruneisen_parameter": 1.22, "least_gruneisen_parameter_of_modes_from_50_cm-1": 0.78, "modes": [{"frequency_cm-1": 84, "symmetry": "Eu", "allowed_in": "infrared", "gruneisen_parameter": 2.7, "slope_cm-1_per_GPa": 1.7, "kinetic_energy_and_motion": "Ba 94%"}, {"frequency_cm-1": 88, "symmetry": "A1u", "allowed_in": "neither Raman nor infrared", "gruneisen_parameter": 4.5, "slope_cm-1_per_GPa": 3.0, "kinetic_energy_and_motion": "Ba 81%, O 19%"}, {"frequency_cm-1": 89, "symmetry": "Eu", "allowed_in": "infrared", "gruneisen_parameter": 3.1, "slope_cm-1_per_GPa": 2.1, "kinetic_energy_and_motion": "Ba 73%, Pr 23%"}, {"frequency_cm-1": 99, "symmetry": "B1g", "allowed_in": "Raman", "gruneisen_parameter": 2.7, "slope_cm-1_per_GPa": 2.0, "kinetic_energy_and_motion": "Pr 99%"}, {"frequency_cm-1": 100, "symmetry": "A2u", "allowed_in": "infrared", "gruneisen_parameter": 4.0, "slope_cm-1_per_GPa": 3.0, "kinetic_energy_and_motion": "Ba 71%"}, {"frequency_cm-1": 103, "symmetry": "A1u", "allowed_in": "neither Raman nor infrared", "gruneisen_parameter": 4.5, "slope_cm-1_per_GPa": 3.5, "kinetic_energy_and_motion": "O 82%, Ba 18%"}, {"frequency_cm-1": 118, "symmetry": "B1u", "allowed_in": "neither Raman nor infrared", "gruneisen_parameter": 1.6, "slope_cm-1_per_GPa": 1.4, "kinetic_energy_and_motion": "Pr 99%"}, {"frequency_cm-1": 121, "symmetry": "Eg", "allowed_in": "Raman", "gruneisen_parameter": 2.1, "slope_cm-1_per_GPa": 2.0, "kinetic_energy_and_motion": "Pr 92%"}, {"frequency_cm-1": 147, "symmetry": "Eu", "allowed_in": "infrared", "gruneisen_parameter": 2.0, "slope_cm-1_per_GPa": 2.2, "kinetic_energy_and_motion": "Cu 66%, O 19%; shifts CuO₄ groups"}, {"frequency_cm-1": 162, "symmetry": "A1g", "allowed_in": "Raman", "gruneisen_parameter": 2.1, "slope_cm-1_per_GPa": 2.6, "kinetic_energy_and_motion": "Pr 100%"}, {"frequency_cm-1": 171, "symmetry": "Eu", "allowed_in": "infrared", "gruneisen_parameter": 1.82, "slope_cm-1_per_GPa": 2.4, "kinetic_energy_and_motion": "Pr 78%, Cu 18%"}, {"frequency_cm-1": 175, "symmetry": "B2u", "allowed_in": "neither Raman nor infrared", "gruneisen_parameter": 2.77, "slope_cm-1_per_GPa": 3.7, "kinetic_energy_and_motion": "O 100%; bends CuO₄ groups"}, {"frequency_cm-1": 178, "symmetry": "Eg", "allowed_in": "Raman", "gruneisen_parameter": 3.33, "slope_cm-1_per_GPa": 4.5, "kinetic_energy_and_motion": "O 93%; turns CuO₄ groups"}, {"frequency_cm-1": 180, "symmetry": "A2g", "allowed_in": "neither Raman nor infrared", "gruneisen_parameter": 2.54, "slope_cm-1_per_GPa": 3.5, "kinetic_energy_and_motion": "Pr 83%, O 17%"}, {"frequency_cm-1": 193, "symmetry": "B1u", "allowed_in": "neither Raman nor infrared", "gruneisen_parameter": 2.03, "slope_cm-1_per_GPa": 3.0, "kinetic_energy_and_motion": "Cu 61%, O 38%; shifts CuO₄ groups"}, {"frequency_cm-1": 201, "symmetry": "Eu", "allowed_in": "infrared", "gruneisen_parameter": 2.1, "slope_cm-1_per_GPa": 3.2, "kinetic_energy_and_motion": "Cu 40%, Pr 30%, O 26%; shifts CuO₄ groups"}, {"frequency_cm-1": 218, "symmetry": "A2u", "allowed_in": "infrared", "gruneisen_parameter": 1.88, "slope_cm-1_per_GPa": 3.1, "kinetic_energy_and_motion": "O 58%, Cu 27%"}, {"frequency_cm-1": 230, "symmetry": "B1g", "allowed_in": "Raman", "gruneisen_parameter": 2.1, "slope_cm-1_per_GPa": 3.7, "kinetic_energy_and_motion": "O 99%; turns CuO₄ groups"}, {"frequency_cm-1": 238, "symmetry": "B2g", "allowed_in": "Raman", "gruneisen_parameter": 1.18, "slope_cm-1_per_GPa": 2.1, "kinetic_energy_and_motion": "Pr 99%"}, {"frequency_cm-1": 246, "symmetry": "Eg", "allowed_in": "Raman", "gruneisen_parameter": 1.57, "slope_cm-1_per_GPa": 3.0, "kinetic_energy_and_motion": "O 100%; turns CuO₄ groups"}, {"frequency_cm-1": 249, "symmetry": "Eu", "allowed_in": "infrared", "gruneisen_parameter": 1.33, "slope_cm-1_per_GPa": 2.5, "kinetic_energy_and_motion": "O 70%, Cu 28%; bends CuO₄ groups"}, {"frequency_cm-1": 265, "symmetry": "A2u", "allowed_in": "infrared", "gruneisen_parameter": 0.78, "slope_cm-1_per_GPa": 1.6, "kinetic_energy_and_motion": "O 64%, Pr 28%"}, {"frequency_cm-1": 302, "symmetry": "A2g", "allowed_in": "neither Raman nor infrared", "gruneisen_parameter": 0.91, "slope_cm-1_per_GPa": 2.1, "kinetic_energy_and_motion": "O 83%, Pr 17%; turns CuO₄ groups"}, {"frequency_cm-1": 324, "symmetry": "A1u", "allowed_in": "neither Raman nor infrared", "gruneisen_parameter": 0.92, "slope_cm-1_per_GPa": 2.3, "kinetic_energy_and_motion": "O 99%"}, {"frequency_cm-1": 329, "symmetry": "A2u", "allowed_in": "infrared", "gruneisen_parameter": 0.95, "slope_cm-1_per_GPa": 2.4, "kinetic_energy_and_motion": "O 59%, Cu 40%; bends CuO₄ groups"}, {"frequency_cm-1": 331, "symmetry": "Eu", "allowed_in": "infrared", "gruneisen_parameter": 1.99, "slope_cm-1_per_GPa": 5.0, "kinetic_energy_and_motion": "O 89%; stretches Pr–O"}, {"frequency_cm-1": 337, "symmetry": "B1u", "allowed_in": "neither Raman nor infrared", "gruneisen_parameter": 0.78, "slope_cm-1_per_GPa": 2.0, "kinetic_energy_and_motion": "O 74%, Cu 26%; bends CuO₄ groups"}, {"frequency_cm-1": 347, "symmetry": "Eu", "allowed_in": "infrared", "gruneisen_parameter": 1.3, "slope_cm-1_per_GPa": 3.5, "kinetic_energy_and_motion": "O 84%; bends CuO₄ groups"}, {"frequency_cm-1": 407, "symmetry": "A1g", "allowed_in": "Raman", "gruneisen_parameter": 0.88, "slope_cm-1_per_GPa": 2.8, "kinetic_energy_and_motion": "O 100%; bends CuO₄ groups"}, {"frequency_cm-1": 414, "symmetry": "B2g", "allowed_in": "Raman", "gruneisen_parameter": 1.0, "slope_cm-1_per_GPa": 3.1, "kinetic_energy_and_motion": "O 100%; bends CuO₄ groups"}, {"frequency_cm-1": 425, "symmetry": "Eu", "allowed_in": "infrared", "gruneisen_parameter": 1.52, "slope_cm-1_per_GPa": 4.9, "kinetic_energy_and_motion": "O 98%; stretches Pr–O"}, {"frequency_cm-1": 432, "symmetry": "Eg", "allowed_in": "Raman", "gruneisen_parameter": 2.15, "slope_cm-1_per_GPa": 7.1, "kinetic_energy_and_motion": "O 99%; stretches Cu–O antisymmetrically"}, {"frequency_cm-1": 532, "symmetry": "B1u", "allowed_in": "neither Raman nor infrared", "gruneisen_parameter": 1.7, "slope_cm-1_per_GPa": 6.9, "kinetic_energy_and_motion": "O 88%; stretches Cu–O antisymmetrically"}, {"frequency_cm-1": 546, "symmetry": "A2u", "allowed_in": "infrared", "gruneisen_parameter": 1.61, "slope_cm-1_per_GPa": 6.7, "kinetic_energy_and_motion": "O 91%; stretches Cu–O antisymmetrically"}, {"frequency_cm-1": 583, "symmetry": "Eu", "allowed_in": "infrared", "gruneisen_parameter": 1.46, "slope_cm-1_per_GPa": 6.5, "kinetic_energy_and_motion": "O 92%; stretches Cu–O antisymmetrically"}, {"frequency_cm-1": 628, "symmetry": "A1g", "allowed_in": "Raman", "gruneisen_parameter": 1.26, "slope_cm-1_per_GPa": 6.0, "kinetic_energy_and_motion": "O 100%; stretches Cu–O symmetrically"}, {"frequency_cm-1": 643, "symmetry": "B2g", "allowed_in": "Raman", "gruneisen_parameter": 1.22, "slope_cm-1_per_GPa": 6.0, "kinetic_energy_and_motion": "O 99%; stretches Cu–O symmetrically"}], "bulk_modulus_GPa": 131, "percent_change_of_axes_for_1_percent_of_volume": {"a": 0.35, "c": 0.3}}, "ground_state": {"method": "r²SCAN", "program": "our DFT code", "energy_above_hull_meV_per_atom": 0, "magnetic_order_without_4f_moments": "ferromagnetic", "kind_of_order_is_decided_in_this_method": false}, "notes_on_the_results": {"notes": ["A separate calculation of its harmonic spectrum, by frozen waves, found no imaginary mode at its own wavevectors.", "The remaining notes are on the crystal's structure and ground state.", "The magnetic order is undecided, since the lowest states are too close to rank with confidence.", "The gap depends on the order: in r²SCAN and on the same k-points, another state, with opposed spins and no net moment, has a gap that is 0.11 eV wider.", "Without a U, the gap in r²SCAN of a compound with moments on an open d shell can be several times too narrow."]}, "run_times": {"this_property": ["Our DFT code, r²SCAN relaxation in a fixed cell, 5 runs (18 atoms, 144 k-points, spin-polarised): from 20 s (1 step) to 32 s (4 steps) on 16 vCPUs (AMD EPYC), summing to 2.1 min.", "Our DFT code, r²SCAN finite-difference Γ-point phonons with their ground state, 3 runs (18 atoms, 54 k-points, spin-polarised): 4.8 to 6.5 min each on 16 vCPUs (Intel Xeon), summing to 16 min.", "Together these used 4.9 vCPU-hours."]}}